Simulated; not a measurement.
{"formula": "W4SiB", "space_group": "P4/mcc", "property": "plasma frequency and Fermi velocity", "method": {"name": "r²SCAN", "program": "The DFT code and BoltzTraP2 26.3.1", "known_error": "In our tests on 28 metals, its plasma frequencies missed the measured ones by 13% in the median and were mostly too high, most of all in the magnets Fe and FeSn, at 1.7 and 2.6 times the measured."}, "notes": ["BoltzTraP2 interpolated the bands from 14904 irreducible k-points. The sums over the Fermi surface are at 300 K, without spin–orbit coupling. The plasma frequency is Drude's, unscreened. All electrons are taken to have one mean free path λ, which isn't calculated. Correlations that make electrons heavier are left out."], "structure": {"cell": {"a": 5.75, "c": 4.835}, "sites": [["W", "8m", 0.1782, 0.3464, 0], ["Si", "2a", 0, 0, 0.25], ["B", "2c", 0.5, 0.5, 0.25]], "relaxed_in": "r²SCAN", "starting_structure": "a calculated one from the Alexandria database"}, "values": {"plasma_frequency_eV": 5.2, "rms_fermi_velocity_1e5_m_per_s": 5.31, "resistivity_times_mean_free_path_1e-16_ohm_m2": 10.3, "lowest_plasma_frequency_eV": 4.24, "highest_plasma_frequency_eV": 6.71, "resistivity_times_mean_free_path_along_best_axis_1e-16_ohm_m2": 6.17, "resistivity_times_mean_free_path_along_worst_axis_1e-16_ohm_m2": 15.5}, "ground_state": {"method": "r²SCAN", "program": "dft", "energy_above_hull_meV_per_atom": 40, "magnetic_order": "none"}, "notes_on_the_results": {"notes": ["The plasma frequency is 4.24 eV in the ab plane and 6.71 along c, with a root mean square of 5.20. On their own k-mesh, these sums have 0.49 states per eV and atom at the Fermi level.", "The resistivity times λ is 15.5 × 10⁻¹⁶ Ω m² in the ab plane and 6.17 along c, with a harmonic mean of 10.3."]}, "run_times": {"this_property": ["r²SCAN single point with band energies (12 atoms, 288 k-points, bands at 58 k-points): 16 s on 4 vCPUs (AMD EPYC).", "r²SCAN single point with band energies, 25 runs (12 atoms, 288 k-points): from 8 s (bands at 135 k-points) to 32 s (bands at 1,491 k-points) on 16 vCPUs (AMD EPYC), summing to 9.6 min.", "BoltzTraP2, band interpolation and Boltzmann transport, 5 runs (12 atoms, 8 bands): from 6 s (58 irreducible k-points) to 35 s (2,070 irreducible k-points) on 4 vCPUs (AMD EPYC), summing to 70 s.", "BoltzTraP2, band interpolation and Boltzmann transport, 2 runs (12 atoms, 8 bands): 2.6 min (5,491 irreducible k-points) and 20 min (14,904 irreducible k-points) on 32 vCPUs.", "Together these used 15 vCPU-hours."]}}